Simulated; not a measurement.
{"formula": "MnTiSe3", "space_group": "C2/m", "property": "band gap", "method": {"name": "HSE06, without phonons or spin–orbit coupling", "program": "dft", "known_error": "In our tests on 44 magnetic insulators of 3d metals, HSE06 missed the measured gap, mostly an edge of absorption, by 0.7 eV on average, and was usually too wide."}, "notes": ["Whether the gap is direct is judged in the zone of the magnetic cell, which is twice as large as the crystal's primitive cell and folds its bands.", "HSE06 can hold up moments and open a false gap in a compound that is really a metal, as many with one d electron or a mixed valence are.", "The remaining notes are on the crystal's structure and ground state.", "r²SCAN can choose the wrong magnetic order, or give one to a crystal that really has none."], "caution": "The crystal's structure or ground state is in some doubt; see the notes after the results.", "structure": {"cell": {"a": 6.392, "b": 11.482, "c": 6.46, "beta": 109.53}, "sites": [["Mn", "4g", 0, 0.1615, 0], ["Ti", "4h", 0, 0.339, 0.5], ["Se", "4i", 0.2663, 0, 0.2569], ["Se", "8j", 0.2486, 0.3189, 0.2598]], "relaxed_in": "r²SCAN", "starting_structure": "a calculated one from the Alexandria database"}, "values": {"band_gap_eV": 0.58, "gap_type": "direct", "least_direct_gap_eV": 0.58}, "ground_state": {"method": "r²SCAN", "program": "dft", "energy_above_hull_meV_per_atom": 105, "band_gap_eV": 0.08, "magnetic_order": "antiferromagnetic", "kind_of_order_is_decided_in_this_method": false}, "notes_on_the_results": {"notes": ["The remaining notes are on the crystal's structure and ground state.", "The magnetic order is undecided, since the lowest states are too close to rank with confidence.", "Calculated moments can open a gap as narrow as this crystal's in one that is really a metal, as r²SCAN's do in TaSe₂, though a real gap may also be wider."]}, "run_times": {"this_property": ["HSE06 single point with band energies, 2 runs (20 atoms, 24 k-points, spin-polarised): 1.9 min (bands at 6 k-points) and 2.1 min (bands at 5 k-points) on 32 vCPUs.", "PBEsol+U single point (20 atoms, 9 k-points, spin-polarised): 17 s on 4 vCPUs (Intel Xeon).", "HSE06 single point (20 atoms, 24 k-points, spin-polarised): 69 s on 16 vCPUs (AMD EPYC).", "Together these used 2.5 vCPU-hours."]}}